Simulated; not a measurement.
{"defect": "interstitial O", "place": "0.7 Å into the amorphous SiO₂ from interface 1, the Si face, (0001), of 4H-SiC under SiO₂", "stack": "SiO₂ on the polar faces of 4H-SiC (model 3)", "series": ["interstitial O in a stack of SiO₂ on the polar faces of 4H-SiC (model 3), by its depth at interface 1, the Si face, (0001), of 4H-SiC under SiO₂"], "model": "The clean cell has 280 atoms and is 11.1 × 11.1 Å in the plane. It repeats 15 Å of 4H-SiC and 12 Å of amorphous SiO₂, with no vacuum. In the plane the 4H-SiC has r²SCAN's lattice constant (a = 3.078 Å). The film is one small, fully bonded network of about 2.2 g/cm³, which stands in for the glass. Interface 1 has 11 Si–O bonds to the film, with one C adatom on a hollow between three Si (the H3 site). Interface 2 has six C–Si and three C–O bonds to the film. The cell is one of 48 networks that were annealed by switching bonds under a model of springs, with eight H atoms on chosen sorts of site. The learned potential PET-MAD relaxed the lowest, and r²SCAN chose among eight for a low energy, a clean gap, a small field in the channel and a usual density. The cell was aged until 47 anneals and pushes with PET-MAD proposed nothing that r²SCAN put 0.01 eV lower. r²SCAN then relaxed its atoms and its period. A real interface has many local structures, and this is only one.", "method": "Plane-wave PAW DFT in our DFT code, with waves that fade out about a cutoff of 510 eV and end at 561, the one k-point (¼, ¼, ¼) and 0.01 eV of Gaussian smearing. The meta-GGA r²SCAN and the screened hybrid HSE06 each relaxed all the atoms, at a fixed lattice. The learned potential PET-MAD, which knows no charge, relaxed 78 starts near this site and proposed 20 forms. Rough neutral single points, and then the relaxed states' orbitals, suggested which charges could be stable with the Fermi level between about -1.6 and 4.7 eV on HSE06's scale below. No charge past ±4 was tried, nor past ±2 in a cell that differs from the clean one only by an O atom or an added H. r²SCAN relaxed the likeliest forms, and some that were built by rule, with the charge +2, +1, 0, −1 or −2. In each charge that it held, it also relaxed any new form among the lowest two that another learned potential found from those forms and 32 or more distortions. That search had two rounds, whose starts and forms are counted together, repeats included. The second had more and other distortions, and handed up to twice as many forms to r²SCAN. HSE06 relaxed the lowest of them and further starts, with the charge +2, +1, 0, −1 or −2. Each charge's lowest state was then solved again, in every functional, with a free spin and a search for lower electronic states. A charge counts only if it stays at the defect. Its periodic images are removed by this study's own solution of Komsa and Pasquarello's model, with a Gaussian charge and a fitted dipole between layers of calculated permittivity, lined up at the far atoms. As a check, HSE06 relaxed each state again in a cell of twice the area, without that search. A layer's band edges are calculated apart, in the same functional on a k-mesh, and lined up by the potential at its inner atoms. They are the bulk material's, and lack a thin layer's confinement, though a monolayer's are those of the lone sheet. A crystal's have r²SCAN's shift from spin–orbit coupling, which nothing else has, and a glass's lie in the tails of its bands. No energy has vibrations or temperature.", "known_errors": "Against 10 measured levels of dangling bonds at Si and SiC under SiO₂, HSE06 was 0.58 eV off on average (28% of the gap). That failed our check, as it did no better between like cases than predicting no change. On Si its +1/0 levels were on average 0.31 eV too low (28%), and its 0/−1 levels 0.13 eV too high (12%). On SiC those of a C adatom over a second-layer C, which may not be the measured centre, were 2.01 eV too high (62%). On the hollow site, which was tried afterwards, its +1/0 level was 0.43 eV too low (13%), and its 0/−1 level 0.92 eV too high (28%). Against 46 measured levels of main-group defects in bulk crystals, placed in the middle of such stacks' channels, HSE06 gave a value for 43, and was 0.13 eV off on average (7% of the gap). That missed our marks, but beat predicting no change between like cases. Against 24 measured levels of transition metals placed likewise, HSE06 was 0.18 eV off on average (13% of the gap). That passed our check. Against 9 measured levels in insulators, which are less surely assigned, HSE06 gave a value for 7, and was 0.54 eV off on average (8% of the insulator's calculated gap), mostly too low. That missed our marks, but beat predicting no change between like cases. Against 36 measured valence offsets at insulators, HSE06 was 0.73 eV off on average (36% of their size), mostly too low. That missed our marks, but beat predicting no change between like cases. HSE06's isotropic hyperfine couplings were a median of 22% from 9 measured ones. That missed our marks, but beat predicting no change between like cases. This stack's HSE06 barrier for holes from 4H-SiC into amorphous SiO₂, at its (0001) face, is 0.30 eV (11%) under the median of 4 laboratories' measurements, which span 1.1 eV. This stack's HSE06 barrier for electrons from the valence edge of 4H-SiC into amorphous SiO₂, at its (0001) face, is 1.05 eV (18%) under one laboratory's measurement. A 4×4 k-mesh moved r²SCAN's formation energies of seven defects by up to 0.03 eV (about 1%) in a stack on Si that is 12 Å wide, and a Si vacancy's by 0.18 eV (about 5%) in one of 11 Å. The search for forms had one round unless the method says two, and it can miss a lower one, above all in a glass. After one round, a harder search put some charge over 0.1 eV lower in r²SCAN in 18 of 70 random defects, by 0.55 eV on average (19% of those formation energies) and up to 1.3. After two, a third round did so in 8 of 50 others, by 0.47 eV on average (23% of those formation energies) and up to 1.0. A state with fewer than two unpaired electrons had our DFT code's light search for lower electronic states, and its standard one lowered none of 180 such states. In 139 defects, VASP's r²SCAN levels on the same structures differed by 0.02 eV on average (0.8% of the first layer's HSE06 gap).", "notes": ["In a cell of twice the area, charge −1 didn't stay at the defect or gave no result, so it may be bound only by the small cell.", "The defect may have further levels in its own layer's wider gap, since a charge whose orbital lies in the bands of 4H-SiC can't be kept on it here.", "At a level outside the gap of 4H-SiC, one of the two charges would in time give its carrier to those bands. It stays at the defect here, since this thin cell's gap is wider or its own atoms hold it."], "conventions": "Edges, levels and orbitals count from each functional's own valence edge of 4H-SiC, where that layer comes nearest to the defect. A formation energy has the Fermi level there, and exchanges atoms with O₂ molecules. Atoms keep their numbers in the clean stack. The near atoms' places count from the defect's centre, with z across the layers. Each is at its periodic image nearest that, so a bond may cross the cell's edge. An IAO charge is an atom's charge in our DFT code's intrinsic atomic orbitals. A distortion includes any shift of whole layers against each other, which so small a cell can exaggerate.", "band_edges_eV": {"HSE06": {"4H-SiC": {"valence": 0.0, "conduction": 3.13}, "amorphous SiO₂": {"valence": -2.55, "conduction": 4.93}}, "HISS": {"4H-SiC": {"valence": 0.0, "conduction": 3.67}, "amorphous SiO₂": {"valence": -2.91, "conduction": 5.63}}, "TASK": {"4H-SiC": {"valence": 0.0, "conduction": 2.96}, "amorphous SiO₂": {"valence": -2.34, "conduction": 6.16}}, "r²SCAN": {"4H-SiC": {"valence": 0.0, "conduction": 2.6}, "amorphous SiO₂": {"valence": -2.1, "conduction": 4.26}}, "G₀W₀ from HSE06, in the bulk crystal, on HSE06's scale, with no like correction to the defect's levels": {"known_error": "G₀W₀'s edges aren't shown to be better than the hybrids'. It has no vertex terms or vibrations, its gap of Si is 1.41 eV, or 26% over the 1.12 measured at room temperature, and a start from r²SCAN made seven crystals' gaps 6 to 15% narrower.", "4H-SiC": {"valence": -0.68, "conduction": 3.01}}}, "lowest held charges as the Fermi level rises through the gap of 4H-SiC": {"HSE06": ["+2", "0"], "HISS": ["+2", "0"], "TASK": ["+2", "0"], "r²SCAN": ["+2", "0"]}, "charge_transition_levels": [{"charges": "+2/+1", "eV": {"HSE06": 0.62, "HISS": 0.93, "TASK": 0.21, "r²SCAN": 0.11}, "against 4H-SiC": {"in the gap": ["HSE06", "HISS", "TASK", "r²SCAN"]}, "in_HSE06": {"both_charges_can_be_the_lowest": false, "mass_weighted_distortion_angstrom_root_u": 2.7, "from the edges of 4H-SiC, eV": {"over_valence": 0.62, "under_conduction": 2.52}, "from the edges of amorphous SiO₂, eV": {"over_valence": 3.16, "under_conduction": 4.31}, "at the fixed atoms of charge +2": {"vertical_level_eV": 1.74, "relaxation_energy_eV": 1.12}, "eV in a cell of twice the area": 0.58}}, {"charges": "+2/0", "eV": {"HSE06": 0.45, "HISS": 0.75, "TASK": 0.04, "r²SCAN": 0.03}, "against 4H-SiC": {"in the gap": ["HSE06", "HISS", "TASK", "r²SCAN"]}, "in_HSE06": {"both_charges_can_be_the_lowest": true, "mass_weighted_distortion_angstrom_root_u": 4.9, "note": "The two charges differ in their bonds, so the distortion and any relaxation energy include that rebonding, which may have a barrier.", "from the edges of 4H-SiC, eV": {"over_valence": 0.45, "under_conduction": 2.69}, "from the edges of amorphous SiO₂, eV": {"over_valence": 3.0, "under_conduction": 4.48}, "eV in a cell of twice the area": 0.43}}, {"charges": "+1/0", "eV": {"HSE06": 0.28, "HISS": 0.58, "TASK": -0.13, "r²SCAN": -0.04}, "against 4H-SiC": {"in the gap": ["HSE06", "HISS"], "under the valence edge": ["TASK", "r²SCAN"]}, "in_HSE06": {"both_charges_can_be_the_lowest": false, "mass_weighted_distortion_angstrom_root_u": 2.3, "note": "The two charges differ in their bonds, so the distortion and any relaxation energy include that rebonding, which may have a barrier.", "from the edges of 4H-SiC, eV": {"over_valence": 0.28, "under_conduction": 2.85}, "from the edges of amorphous SiO₂, eV": {"over_valence": 2.83, "under_conduction": 4.64}, "at the fixed atoms of charge +1": {"vertical_level_eV": 1.72, "relaxation_energy_eV": 1.43}, "eV in a cell of twice the area": 0.28}}, {"charges": "0/−1", "eV": {"HSE06": 3.59, "HISS": 4.14, "TASK": 3.34, "r²SCAN": 3.03}, "against 4H-SiC": {"over the conduction edge": ["HSE06", "HISS", "TASK", "r²SCAN"]}, "in_HSE06": {"both_charges_can_be_the_lowest": true, "from the edges of 4H-SiC, eV": {"over_valence": 3.59, "under_conduction": -0.45}, "from the edges of amorphous SiO₂, eV": {"over_valence": 6.13, "under_conduction": 1.34}, "at the fixed atoms of charge −1": {"vertical_level_eV": 3.34, "relaxation_energy_eV": 0.25}}}, {"charges": "−1/−2", "eV": {"HSE06": 3.73, "HISS": 4.01, "TASK": 3.21, "r²SCAN": 3.24}, "against 4H-SiC": {"over the conduction edge": ["HSE06", "HISS", "TASK", "r²SCAN"]}, "in_HSE06": {"both_charges_can_be_the_lowest": true, "note": "The two charges differ in their bonds, so the distortion and any relaxation energy include that rebonding, which may have a barrier.", "from the edges of 4H-SiC, eV": {"over_valence": 3.73, "under_conduction": -0.59}, "from the edges of amorphous SiO₂, eV": {"over_valence": 6.27, "under_conduction": 1.2}, "at the fixed atoms of charge −2": {"vertical_level_eV": 1.73, "relaxation_energy_eV": 1.99}}}], "U = E(q+1) + E(q−1) − 2E(q), in eV, by q": {"+1": {"HSE06": -0.33, "HISS": -0.35, "TASK": -0.33, "r²SCAN": -0.15}, "0": {"HSE06": 3.31, "HISS": 3.56, "TASK": 3.47, "r²SCAN": 3.07}, "−1": {"HSE06": 0.14, "HISS": -0.13, "TASK": -0.13, "r²SCAN": 0.21}}, "charge_states": [{"charge": "+2", "formation_energy_eV": {"HSE06": -4.48, "HISS": -5.37, "r²SCAN": -3.71}, "in_HSE06": {"net_spin_moment_mu_B": 0, "atoms": [{"atom": "O281", "bonds_angstrom": {"C181": 1.257, "Si175": 1.827}, "bond_angles_degrees": [117.0], "iao_charge": -0.37}, {"atom": "Si175", "bonds_angstrom": {"C157": 1.826, "O281": 1.827, "C159": 1.85, "C160": 1.851}, "bond_angles_degrees": [94.3, 98.0, 109.7, 112.1, 116.2, 125.7], "iao_charge": 1.25, "iao_charge_in_the_clean_stack": 1.03}, {"atom": "C181", "bonds_angstrom": {"H182": 1.09, "O281": 1.257, "Si170": 1.963}, "bond_angles_degrees": [114.0, 114.2, 131.2], "iao_charge": 0.07, "iao_charge_in_the_clean_stack": -0.82}, {"atom": "Si176", "bonds_angstrom": {"C163": 1.788, "C160": 1.797, "C158": 1.802}, "bond_angles_degrees": [115.7, 117.5, 121.1], "iao_charge": 1.21, "iao_charge_in_the_clean_stack": 1.03}], "new_bonds_angstrom": {"Si175–O281": 1.83, "C181–O281": 1.26}, "broken_bonds_angstrom": {"Si175–C181": 2.65, "Si176–C181": 3.31}, "largest_move_of_a_host_atom_angstrom": {"within 5 Å": 1.13, "beyond": 0.13}, "localised_orbitals": [{"eV": 1.3, "spin": "both", "filling": 0.0, "share_on_the_near_atoms": 0.91, "largest_shares": {"C181": 0.45, "O281": 0.19, "H182": 0.08}}, {"eV": 1.57, "spin": "both", "filling": 0.0, "share_on_the_near_atoms": 0.61, "largest_shares": {"Si176": 0.36}}], "included_correction_for_periodic_images_eV": 0.33, "near_atoms_angstrom": {"O281": [-0.3, 0.02, 0.02], "C181": [-1.54, 0.19, 0.15], "Si175": [0.31, -0.38, -1.65], "H182": [-1.86, 0.4, 1.17], "C160": [0.84, 1.32, -2.15], "O277": [-0.13, -1.79, 2.12], "C157": [-1.31, -0.94, -2.27], "O278": [-1.58, -2.4, 0.03], "O271": [2.15, 1.9, 0.17], "Si170": [-2.51, 0.27, -1.56], "C159": [1.6, -1.65, -2.05], "Si203": [-0.48, -2.96, 1.1], "Si176": [-0.43, 2.57, -1.88], "O261": [3.13, -1.05, 0.07], "Si178": [2.5, 1.84, -1.43], "O221": [0.86, -3.34, 0.25], "Si169": [-1.71, -2.63, -1.59], "C158": [-2.13, 2.02, -2.13], "C163": [0.03, 4.28, -2.11]}}, "change of HSE06's formation energy in a cell of twice the area, eV": 0.04, "higher_forms_without_the_electronic_search": {"r²SCAN": [{"eV_higher": 0.52, "net_spin_moment_mu_B": 0, "new_bonds_angstrom": {"Si170–H182": 1.48, "C181–O281": 1.12}, "broken_bonds_angstrom": {"Si170–C181": 3.26, "Si176–C181": 3.34, "C181–H182": 2.7}}, {"eV_higher": 0.6, "net_spin_moment_mu_B": 0, "new_bonds_angstrom": {"Si176–H182": 1.47, "C181–O281": 1.12}, "broken_bonds_angstrom": {"Si175–C181": 3.28, "Si176–C181": 3.25, "C181–H182": 2.78}}]}}, {"charge": "+1", "formation_energy_eV": {"HSE06": -3.86, "HISS": -4.44, "r²SCAN": -3.6}, "in_HSE06": {"net_spin_moment_mu_B": 1, "atoms": [{"atom": "O281", "bonds_angstrom": {"C181": 1.321, "Si175": 1.717}, "bond_angles_degrees": [110.3], "iao_charge": -0.47}, {"atom": "C181", "bonds_angstrom": {"H182": 1.083, "O281": 1.321, "Si170": 1.962}, "bond_angles_degrees": [113.2, 116.0, 129.4], "iao_charge": -0.18, "iao_charge_in_the_clean_stack": -0.82}, {"atom": "Si175", "bonds_angstrom": {"O281": 1.717, "C157": 1.841, "C159": 1.849, "C160": 1.862}, "bond_angles_degrees": [98.2, 99.3, 109.9, 112.1, 113.1, 123.5], "iao_charge": 1.27, "iao_charge_in_the_clean_stack": 1.03}, {"atom": "Si176", "bonds_angstrom": {"C158": 1.824, "C160": 1.829, "C163": 1.848}, "bond_angles_degrees": [111.7, 114.6, 116.3], "iao_charge": 1.07, "iao_charge_in_the_clean_stack": 1.03}], "new_bonds_angstrom": {"Si175–O281": 1.72, "C181–O281": 1.32}, "broken_bonds_angstrom": {"Si175–C181": 2.5, "Si176–C181": 2.66}, "largest_move_of_a_host_atom_angstrom": {"within 5 Å": 0.66, "beyond": 0.07}, "hirshfeld_spins": {"C181": 0.32, "Si176": 0.21, "O281": 0.15, "C158": 0.06}, "hyperfine_couplings_MHz": [{"atom": "Si176", "isotope": "Si-29", "isotropic": -62.0, "principal_values": [-114.1, -37.1, -34.6]}, {"atom": "C181", "isotope": "C-13", "isotropic": 33.6, "principal_values": [-2.6, -2.1, 105.5]}, {"atom": "O281", "isotope": "O-17", "isotropic": -14.1, "principal_values": [-66.9, 11.6, 12.9]}, {"atom": "C158", "isotope": "C-13", "isotropic": 26.2, "principal_values": [18.5, 19.1, 40.9]}], "localised_orbitals": [{"eV": -0.44, "spin": "up", "filling": 1.0, "share_on_the_near_atoms": 0.71, "largest_shares": {"C181": 0.27, "Si176": 0.14, "O281": 0.14, "C158": 0.07}}, {"eV": 1.42, "spin": "down", "filling": 0.0, "share_on_the_near_atoms": 0.73, "largest_shares": {"Si176": 0.25, "C181": 0.22, "O281": 0.1, "C158": 0.06}}, {"eV": 2.47, "spin": "up", "filling": 0.0, "share_on_the_near_atoms": 0.65, "largest_shares": {"Si176": 0.3, "C181": 0.16, "C163": 0.06}}], "included_correction_for_periodic_images_eV": 0.07, "near_atoms_angstrom": {"O281": [-0.1, -0.08, 0.0], "C181": [-1.23, 0.6, 0.02], "Si175": [0.35, -0.42, -1.62], "H182": [-1.44, 1.06, 0.99], "C160": [0.84, 1.29, -2.16], "C157": [-1.3, -0.94, -2.25], "O277": [-0.12, -1.82, 2.14], "Si170": [-2.43, 0.33, -1.51], "O271": [2.18, 1.92, 0.16], "O278": [-1.6, -2.45, 0.03], "Si176": [-0.48, 2.48, -1.7], "C159": [1.63, -1.68, -2.07], "Si203": [-0.48, -2.96, 1.09], "O261": [3.14, -1.07, 0.06], "Si178": [2.49, 1.82, -1.45], "O221": [0.86, -3.35, 0.24], "Si169": [-1.71, -2.63, -1.58], "C158": [-2.17, 2.04, -2.22], "C163": [0.01, 4.22, -2.07]}}, "change of HSE06's formation energy in a cell of twice the area, eV": 0.01, "higher_forms_without_the_electronic_search": {"r²SCAN": [{"eV_higher": 0.82, "net_spin_moment_mu_B": 1, "new_bonds_angstrom": {"Si175–O281": 1.93, "Si176–H182": 1.48, "C181–O281": 1.22}, "broken_bonds_angstrom": {"Si175–C181": 2.69, "Si176–C181": 3.09, "C181–H182": 2.61}}, {"eV_higher": 0.87, "net_spin_moment_mu_B": 1, "new_bonds_angstrom": {"Si170–H182": 1.48, "Si175–O281": 1.96, "C181–O281": 1.22}, "broken_bonds_angstrom": {"Si170–C181": 3.08, "Si175–C181": 2.71, "C181–H182": 2.56}}]}}, {"charge": "0", "formation_energy_eV": {"HSE06": -3.58, "HISS": -3.86, "r²SCAN": -3.64}, "in_HSE06": {"net_spin_moment_mu_B": 0, "atoms": [{"atom": "O281", "bonds_angstrom": {"C181": 1.413, "Si175": 1.666}, "bond_angles_degrees": [104.6], "iao_charge": -0.6}, {"atom": "Si175", "bonds_angstrom": {"O281": 1.666, "C160": 1.859, "C157": 1.863, "C159": 1.865}, "bond_angles_degrees": [99.3, 101.0, 108.2, 111.4, 111.7, 124.5], "iao_charge": 1.28, "iao_charge_in_the_clean_stack": 1.03}, {"atom": "C181", "bonds_angstrom": {"H182": 1.081, "O281": 1.413, "Si176": 2.023, "Si170": 2.025}, "bond_angles_degrees": [84.1, 109.1, 110.1, 110.5, 120.2, 120.6], "iao_charge": -0.37, "iao_charge_in_the_clean_stack": -0.82}], "new_bonds_angstrom": {"Si175–O281": 1.67, "C181–O281": 1.41}, "broken_bonds_angstrom": {"Si175–C181": 2.44}, "largest_move_of_a_host_atom_angstrom": {"within 5 Å": 0.68, "beyond": 0.06}, "included_correction_for_periodic_images_eV": 0.0, "near_atoms_angstrom": {"O281": [0.0, 0.0, 0.0], "C181": [-1.02, 0.97, -0.11], "Si175": [0.38, -0.39, -1.57], "H182": [-1.33, 1.27, 0.88], "C160": [0.85, 1.29, -2.2], "C157": [-1.28, -0.92, -2.22], "O277": [-0.11, -1.81, 2.15], "Si176": [-0.52, 2.35, -1.5], "Si170": [-2.4, 0.39, -1.48], "O278": [-1.61, -2.44, 0.04], "O271": [2.21, 1.95, 0.15], "C159": [1.63, -1.68, -2.07], "Si203": [-0.49, -2.94, 1.09], "O261": [3.16, -1.08, 0.06], "Si178": [2.48, 1.82, -1.47], "O221": [0.86, -3.34, 0.25], "Si169": [-1.7, -2.61, -1.57]}}, "change of HSE06's formation energy in a cell of twice the area, eV": 0.0, "higher_forms_without_the_electronic_search": {"r²SCAN": [{"eV_higher": 1.42, "net_spin_moment_mu_B": 0, "new_bonds_angstrom": {"Si176–H182": 1.47, "C181–O281": 1.17}, "broken_bonds_angstrom": {"Si176–C181": 2.88, "C181–H182": 2.54}}, {"eV_higher": 2.09, "net_spin_moment_mu_B": 0, "new_bonds_angstrom": {"Si175–O281": 1.78, "Si176–H182": 1.48, "C181–O281": 1.3}, "broken_bonds_angstrom": {"Si175–C181": 2.72, "Si176–C181": 3.17, "C181–H182": 2.63}}]}}, {"charge": "−1", "formation_energy_eV": {"HSE06": 0.01, "HISS": 0.29, "r²SCAN": -0.61}, "in_HSE06": {"net_spin_moment_mu_B": 1, "atoms": [{"atom": "O281", "bonds_angstrom": {"C181": 1.416, "Si175": 1.666}, "bond_angles_degrees": [102.4], "iao_charge": -0.61}, {"atom": "Si175", "bonds_angstrom": {"O281": 1.666, "C160": 1.851, "C157": 1.854, "C159": 1.87}, "bond_angles_degrees": [100.3, 101.8, 108.3, 111.9, 112.0, 121.9], "iao_charge": 1.27, "iao_charge_in_the_clean_stack": 1.03}, {"atom": "C181", "bonds_angstrom": {"H182": 1.08, "O281": 1.416, "Si170": 2.009, "Si176": 2.02}, "bond_angles_degrees": [85.6, 108.8, 111.2, 111.9, 118.6, 119.1], "iao_charge": -0.38, "iao_charge_in_the_clean_stack": -0.82}], "new_bonds_angstrom": {"Si175–O281": 1.67, "C181–O281": 1.42}, "broken_bonds_angstrom": {"Si175–C181": 2.41}, "largest_move_of_a_host_atom_angstrom": {"within 5 Å": 0.6, "beyond": 0.09}, "hirshfeld_spins": {"Si176": 0.18, "Si170": 0.15, "C163": 0.04, "C154": 0.03}, "hyperfine_couplings_MHz": [{"atom": "Si176", "isotope": "Si-29", "isotropic": -222.2, "principal_values": [-260.2, -205.4, -201.0]}, {"atom": "Si170", "isotope": "Si-29", "isotropic": -197.9, "principal_values": [-230.4, -183.6, -179.6]}, {"atom": "C163", "isotope": "C-13", "isotropic": 86.0, "principal_values": [84.0, 84.6, 89.4]}, {"atom": "C154", "isotope": "C-13", "isotropic": 80.9, "principal_values": [79.1, 79.5, 84.0]}], "localised_orbitals": [{"eV": 3.58, "spin": "up", "filling": 1.0, "share_on_the_near_atoms": 0.43, "largest_shares": {"Si176": 0.14, "Si170": 0.13, "C163": 0.04, "C181": 0.04}}], "included_correction_for_periodic_images_eV": 0.07, "near_atoms_angstrom": {"O281": [0.04, -0.05, 0.01], "C181": [-0.99, 0.92, -0.09], "Si175": [0.38, -0.39, -1.58], "H182": [-1.29, 1.21, 0.9], "C160": [0.85, 1.29, -2.19], "C157": [-1.28, -0.92, -2.22], "Si176": [-0.51, 2.35, -1.43], "Si170": [-2.4, 0.37, -1.42], "O277": [-0.11, -1.83, 2.15], "O278": [-1.62, -2.47, 0.05], "O271": [2.27, 1.93, 0.16], "C159": [1.63, -1.69, -2.07], "Si203": [-0.48, -2.95, 1.08], "O261": [3.16, -1.09, 0.06], "Si178": [2.47, 1.82, -1.48], "O221": [0.86, -3.34, 0.24], "Si169": [-1.7, -2.6, -1.58]}}, "higher_forms_without_the_electronic_search": {"r²SCAN": [{"eV_higher": 0.62, "net_spin_moment_mu_B": 1, "new_bonds_angstrom": {"Si175–O281": 1.6, "Si203–O281": 1.85}, "broken_bonds_angstrom": {"Si175–C181": 2.8}}, {"eV_higher": 0.71, "net_spin_moment_mu_B": 1, "new_bonds_angstrom": {"Si175–O281": 1.56}, "broken_bonds_angstrom": {"Si175–C181": 2.72}}]}}, {"charge": "−2", "formation_energy_eV": {"HSE06": 3.74, "HISS": 4.3, "r²SCAN": 2.63}, "in_HSE06": {"net_spin_moment_mu_B": 0, "atoms": [{"atom": "O281", "bonds_angstrom": {"Si175": 1.616, "Si203": 1.751}, "bond_angles_degrees": [138.9], "iao_charge": -0.95}], "new_bonds_angstrom": {"Si175–O281": 1.62, "Si203–O281": 1.75}, "largest_move_of_a_host_atom_angstrom": {"within 5 Å": 0.42, "beyond": 0.26}, "localised_orbitals": [{"eV": 1.01, "spin": "both", "filling": 1.0, "share_on_the_near_atoms": 0.62, "largest_shares": {"C159": 0.24, "O281": 0.12, "C160": 0.07, "C157": 0.05}}, {"eV": 2.04, "spin": "both", "filling": 1.0, "share_on_the_near_atoms": 0.77, "largest_shares": {"C181": 0.4, "O281": 0.09, "Si175": 0.06}}], "included_correction_for_periodic_images_eV": 0.52, "near_atoms_angstrom": {"O281": [0.32, -1.16, 0.13], "Si175": [0.2, -0.39, -1.28], "H182": [-0.91, 0.85, 0.81], "C181": [-1.11, 1.03, -0.23], "C160": [0.85, 1.26, -2.12], "C157": [-1.34, -0.94, -2.22], "Si203": [-0.29, -2.61, 0.9], "Si176": [-0.55, 2.33, -1.45], "Si170": [-2.4, 0.41, -1.45], "O271": [2.26, 1.94, 0.18], "O277": [0.07, -1.92, 2.34], "O278": [-1.72, -2.52, 0.02], "C159": [1.62, -1.68, -2.11], "Si178": [2.47, 1.81, -1.46], "O261": [3.22, -1.11, 0.04], "Si169": [-1.73, -2.61, -1.59], "O221": [0.92, -3.53, 0.19]}}, "change of HSE06's formation energy in a cell of twice the area, eV": -0.07, "higher_forms_without_the_electronic_search": {"r²SCAN": [{"eV_higher": 1.17, "net_spin_moment_mu_B": 0, "new_bonds_angstrom": {"Si175–H182": 1.47, "C181–O281": 1.21}, "broken_bonds_angstrom": {"Si175–C181": 2.61, "C181–H182": 2.41}}]}}], "to_add_to_HSE06's_formation_energies_eV": {"with O from amorphous SiO₂ that is in equilibrium with the element Si": 4.29}, "agreement_of_the_functionals": {"formation_energies_of_one_sign": "4 of 5"}, "run_times": ["r²SCAN relaxation in our DFT code, 41 runs (280 to 281 atoms): 40 to 1,206 s each on 16 vCPUs (AMD EPYC, AMD EPYC 9755, Intel Xeon, Intel Xeon 6975P-C).", "search of the defect's forms with the learned potential PET-MAD, 2 runs (281 atoms): 643 to 661 s each on 16 vCPUs (AMD EPYC).", "r²SCAN single point with a search for lower states in our DFT code, 6 runs (280 to 281 atoms): 90 to 503 s each on 16 vCPUs (AMD EPYC, AMD EPYC 9755, Intel Xeon).", "r²SCAN rough single points on the proposed forms in our DFT code, 5 runs (281 atoms): 44 to 108 s each on 16 vCPUs (AMD EPYC, Intel Xeon).", "relaxations with a learned potential, and not DFT, 10 runs (281 atoms): 8 to 19 s each on one shared H100.", "HSE06 relaxation in our DFT code, 6 runs (280 to 281 atoms): 263 to 1,255 s each on 16 vCPUs (AMD EPYC, Intel Xeon).", "HSE06 single point with a search for lower states in our DFT code (280 atoms): 31 s on one H200.", "HSE06 single point with a search for lower states in our DFT code, 5 runs (281 atoms): 30 to 36 s each on one H100.", "HISS single point with a search for lower states in our DFT code, 5 runs (281 atoms): 652 to 1,929 s each on 32 vCPUs (AMD EPYC, Intel Xeon).", "HISS single point with a search for lower states in our DFT code (280 atoms): 70 s on one H200.", "TASK single point with a search for lower states in our DFT code, 6 runs (280 to 281 atoms): 89 to 352 s each on 16 vCPUs (AMD EPYC, Intel Xeon).", "HSE06 single point with a search for lower states in our DFT code, 4 runs (281 atoms): 479 to 1,053 s each on 32 vCPUs (AMD EPYC, Intel Xeon).", "HSE06 relaxation in our DFT code (560 atoms): 70 s on one H200.", "HSE06 relaxation in our DFT code, 5 runs (561 atoms): 38 to 107 s each on one H100."]}